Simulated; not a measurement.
{"formula": "KBiCuCl6", "space_group": "C2", "property": "orbital make-up of the electronic states", "method": {"name": "r²SCAN+U+rVV10 (U = 3 eV on Cu), with Löwdin's projections of the states", "program": "our DFT code", "known_error": "In our tests on eleven compounds of Cr to Ni, VASP's U, which acts on other orbitals than our DFT code's, gave the d states 1 to 9 points more of the valence edge, in one made the lowest empty state another band's, and moved the d states' centre up by up to 0.4 eV and the anion's p down by up to 0.6 in the five where those were compared, while another choice of orbitals often changes a share by 10 to 60% of itself."}, "notes": ["Our DFT code projects the states on free atoms' orbitals, made orthogonal by Löwdin's method, and our own script averages over energy, so counts and shares are approximate.", "A shell's centre is the mean energy of the middle 80% of its filled states, over all its element's atoms, and its marks are the means around their 10% and 90% points. Its count includes its share of the bonds, so a formally empty shell has one too.", "Energies are from the valence-band top, and states are counted down to −12 eV, or −17 for K 3p, Bi 6s, Bi 6p and Cl 3p. A shell may have gaps between its marks, so its centre is a mean and needn't be a level. Weight in a distant band can pull a mark far out, and the centre too.", "The U lowers the filled states of the shell that it acts on and raises the empty ones, so these figures depend on its size.", "The shares of the highest filled and the lowest empty state are means over any states that are degenerate with them. Those within 0.3 eV can differ, since a flatter band nearby can outweigh that state.", "The rest of the states lies in shells that aren't named, such as most elements' outer s, or in no orbital, as between the atoms. Most metals' empty p shells aren't projected on, so their neighbours' counts and shares take in part of that weight.", "These states are calculated without spin–orbit coupling, which would split Bi 6p.", "The remaining notes are on the crystal's structure and ground state.", "In our tests on five chlorides and bromides, the gap in r²SCAN with a U was up to 1.5 eV too narrow.", "r²SCAN+U+rVV10 can choose the wrong magnetic order, or give one to a crystal that really has none.", "Where Cu is beyond divalent, the gap and the moments can be false: r²SCAN with a U gave both to LaCuO₃, whose films are paramagnetic metals (Wang et al., arXiv:2504.07369, 2025)."], "caution": "The crystal's structure or ground state is in some doubt; see the notes after the results.", "values": {"filled_shells": {"K 3p": {"electrons_per_atom": 6.0, "centre_eV": -11.6, "lower_mark_eV": -11.6, "upper_mark_eV": -11.6}, "Bi 6s": {"electrons_per_atom": 2.0, "centre_eV": -8.73, "lower_mark_eV": -12.8, "upper_mark_eV": -1.1}, "Bi 6p": {"electrons_per_atom": 1.8, "centre_eV": null, "lower_mark_eV": null, "upper_mark_eV": -2.2}, "Cu 3d": {"electrons_per_atom": 9.3, "centre_eV": -3.51, "lower_mark_eV": -4.9, "upper_mark_eV": -1.7}, "Cl 3p": {"electrons_per_atom": 5.5, "centre_eV": -1.77, "lower_mark_eV": -3.7, "upper_mark_eV": -0.6}}, "shares_within_0.3_eV_of_the_valence_band_top_percent": {"Cl 3p": 84, "Bi 6s": 14, "Cu 3d": 1, "the rest": 1}, "shares_within_0.3_eV_of_the_conduction_band_bottom_percent": {"Cu 3d": 56, "Cl 3p": 40, "Bi 6p": 1, "the rest": 3}, "shares_of_the_highest_filled_state_percent": {"Cl 3p": 83, "Bi 6s": 15, "Cu 3d": 1, "the rest": 1}, "shares_of_the_lowest_empty_state_percent": {"Cu 3d": 57, "Cl 3p": 36, "Bi 6p": 2, "the rest": 4}, "other_spins_edge_below_the_valence_band_top_eV": 0.05, "other_spins_edge_above_the_conduction_band_bottom_eV": 2.95, "top_and_bottom_have_opposite_spins": false}, "structure": {"cell": {"a": 6.944, "b": 11.274, "c": 6.614, "beta": 94.25}, "sites": [["K", "2a", 0, 0, 0], ["Bi", "2b", 0, 0.6631, 0.5], ["Cu", "2b", 0, 0.3197, 0.5], ["Cl", "4c", 0.1281, 0.4622, 0.7203], ["Cl", "4c", 0.1653, 0.1755, 0.6955], ["Cl", "4c", 0.1914, 0.8056, 0.7545]], "relaxed_in": "r²SCAN+U+rVV10 (U = 3 eV on Cu)", "starting_structure": "a calculated one from the Alexandria database"}, "ground_state": {"method": "r²SCAN+U+rVV10", "program": "our DFT code", "energy_above_hull_meV_per_atom": 49, "magnetic_order": "ferromagnetic", "kind_of_order_is_decided_in_this_method": false}, "notes_on_the_results": {"notes": ["Part of Bi 6p lies far down, among the s bands, which pull its lower mark down to −14.1 eV, and can pull its centre too, which comes out at −4.55 eV, so neither is given as a value.", "The highest energy at which K 3p holds most of the states is −11.55 eV, and the next band begins 2.20 eV above that.", "The remaining notes are on the crystal's structure and ground state.", "The magnetic order is undecided, since the lowest states are too close to rank with confidence.", "The gap depends on the order: in r²SCAN+U+rVV10 and on the same k-points, another state, with opposed spins and no net moment, has a gap that is 0.08 eV wider.", "The electrons with a U may settle in several states, and this is the lowest that a search found in this cell."]}, "run_times": {"this_property": ["Our DFT code, r²SCAN+U+rVV10 single point with density of states (9 atoms, 100 k-points, 900-point k-mesh for the density of states, spin-polarised): 77 s on 16 vCPUs (Intel Xeon)."]}}